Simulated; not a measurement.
{"formula": "Li3ScSe3", "space_group": "R-3", "property": "refractive index and optical absorption", "method": {"name": "r²SCAN by independent particles, moved to HSE06's gap, without excitons, local fields, phonons or spin–orbit coupling", "program": "dft", "known_error": "In our tests on 54 crystals with direct gaps over 1.2 eV, it missed the refractive index measured below the gap by 3% on average, while Abbe numbers were about a quarter too high, and absorption near the edge was often only half the measured."}, "notes": ["The onsets share the error of HSE06's gap. In our tests on 150 semiconductors to which it gave 1 to 4 eV, HSE06 missed the measured gap by 0.3 eV on average, and was up to about 1 eV too narrow in ionic ones.", "The remaining notes are on the crystal's structure and ground state.", "The gap in r²SCAN is typically 20 to 30% too narrow, by our tests."], "caution": "Some of these results are doubtful; see the notes after them.", "values": {"refractive_index_at_long_wavelengths": 2.33, "electronic_permittivity": 5.41, "refractive_index_at_589_nm": 2.49, "refractive_index_at_589_nm_by_polarisation": {"across c": 2.48, "along c": 2.5}, "birefringence_at_long_wavelengths": 0.007, "birefringence_at_589_nm": 0.016, "abbe_number": 10, "onset_of_direct_absorption_at_1_per_μm_eV": 3.24, "onset_above_band_gap_eV": 0.38, "onset_of_direct_absorption_at_10_per_μm_eV": 3.54, "direct_absorption_at_589_nm_per_μm": 0, "efficiency_of_an_ideal_solar_cell_0.5_μm_thick_by_direct_absorption_percent": 2.3}, "structure": {"cell": {"a": 7.133, "c": 19.421}, "sites": [["Li", "18f", 0.0099, 0.3011, 0.119], ["Sc", "6c", 0, 0, 0.3338], ["Se", "18f", 0.0053, 0.3701, 0.9205]], "relaxed_in": "r²SCAN", "starting_structure": "a calculated one from the Alexandria database"}, "ground_state": {"method": "r²SCAN", "program": "dft", "energy_above_hull_meV_per_atom": 51, "magnetic_order": "none"}, "notes_on_the_results": {"notes": ["Every transition is moved up by 0.71 eV, which makes the least direct gap 3.24 eV, as in HSE06. The band gap in HSE06 is 2.86 eV, and without phonons nothing is absorbed between the two.", "The transition across r²SCAN's least direct gap, at Γ, is allowed: its Kane energy 2|p|²/m is 1.06 eV, as a mean over polarisations (0.00 across c and 3.2 along c).", "Some polarisation reaches 1 per μm at 3.24 eV, and at 3.37 eV all of them do, a spread of 0.13 eV. By axis, it is first reached at 3.37 eV across c and 3.24 eV along c.", "Up to 10 eV, the mean ε₂, smoothed by 0.1 eV, has peaks of 7.7 at 4.1 eV, 6.9 at 5.4 eV, 7.2 at 7.4 eV and 5.1 at 9.1 eV.", "Sunlight (AM1.5G) offers 2.7 mA/cm² above the band gap of 2.86 eV, of which a film 500 nm thick on a mirror, with no reflection at its front, absorbs 1.0 by direct transitions. With only the radiative loss of a perfect absorber with that gap, a film's efficiency would be 2.3%. With so indirect a gap a real film also absorbs with a phonon's help, as silicon does, and could be far more efficient.", "Spin–orbit coupling, which is left out, narrows the band gap by 0.07 eV, and may move the onsets by as much."]}, "run_times": {"this_property": ["HSE06 single point with band energies (14 atoms, 50 k-points, bands at 3 k-points): 30 s on 16 vCPUs (Intel Xeon).", "r²SCAN single point with independent-particle optics (14 atoms, 4×4×4 k-mesh, 133 bands, k·p interpolation between the k-points): 37 s on 4 vCPUs (AMD EPYC).", "r²SCAN single point with independent-particle optics (14 atoms, 4×4×4 k-mesh, 1 k-point for the optics, 36 empty bands): 10 s on 4 vCPUs (AMD EPYC).", "Together these used 11 vCPU-minutes."]}}